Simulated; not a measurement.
{"formula": "YPt3P", "space_group": "P4mm", "property": "surface energy and work function", "of": {"face": "(1 1 1)", "terminations": ["P, with YPt2 at 0.65 Å beneath it as cut", "Pt, with YPt2 at 0.37 Å beneath it as cut"]}, "method": {"name": "r²SCAN on a slab", "program": "our DFT code", "known_error": "In our r²SCAN tests, work functions were 0.2 eV too low on average and up to 0.7 (37 faces of 16 crystals), and five elements' mean surface energies within 21% of measurement; compounds' are untested."}, "notes": ["The surface stress is rough: in our test on one face of a metal, it went from 0.8 to 1.9 N/m with the mesh and the thickness.", "The cut breaks 17.3 Y–Pt (2.95 to 3.47 Å), 11.5 Pt–Pt (2.80 to 2.81 Å), 5.8 Pt–P (2.36 Å) and 5.8 Y–P (3.12 Å) bonds per nm², for the two new faces together.", "The slab's two sides differ, so its energy and stress are their means, and any pair of numbers is in the order of the terminations.", "The slab is bare and stoichiometric. A learned potential (PET-OMat) chose its cut and starting positions, from which r²SCAN relaxed it, with its middle held. A reconstruction may have been missed, and no other thickness was tried.", "The values leave out spin–orbit coupling."], "structure": {"cell": {"a": 3.977, "c": 5.485}, "sites": [["Y", "1a", 0, 0, 0], ["Pt", "1b", 0.5, 0.5, 0.1596], ["Pt", "2c", 0.5, 0, 0.5193], ["P", "1b", 0.5, 0.5, 0.7526]], "relaxed_in": "r²SCAN", "starting_structure": "a calculated one, made by putting other elements into a structure from the Materials Project or the Crystallography Open Database and relaxing it with the learned potential PET-OMat", "slab": {"atoms": 30, "thickness_A": 15.0, "surface_cell": {"a": 5.62, "b": 6.77, "gamma": 65.5}}}, "values": {"mean_surface_energy_J_per_m2": 1.19, "work_function_eV": [4.51, 4.54], "mean_tensile_surface_stress_averaged_over_directions_N_per_m": 2.0, "outer_atoms_move_out_from_slab_middle_A": [{"P": 0.13}, {"Pt": 0.0}]}, "ground_state": {"method": "r²SCAN", "program": "our DFT code", "energy_above_hull_meV_per_atom": 0, "magnetic_order": "none"}, "notes_on_the_results": {"notes": ["The remaining notes are on the crystal's structure and ground state.", "An estimate puts this formula's other structure higher. It rests on a stored DFT result in VASP's r²SCAN, shifted by a fit to the scale of our DFT code's r²SCAN. Only the shift depends on a structure that a learned potential relaxed."]}, "run_times": {"this_property": ["The learned potential PET-OMat, first guess at the structure, which DFT may not use (5 atoms): 8 s on 4 vCPUs (AMD EPYC).", "The learned potential PET-OMat, screening and relaxations of candidate slabs, 3 runs (at most 112 atoms): from 30 s (1 face) to 2.4 min (12 faces) on 16 vCPUs (Intel Xeon), summing to 3.7 min.", "Our DFT code, r²SCAN relaxation in a fixed cell, 4 runs (cell with vacuum): from 16 s (15 atoms, 100 k-points, 4 steps) to 82 s (30 atoms, 49 k-points, 6 steps) on 16 vCPUs, summing to 3.5 min.", "Our DFT code, r²SCAN single point, 4 runs: from 15 s (10 atoms, 1,190 k-points) to 58 s (40 atoms, 70 k-points, cell with vacuum) on 16 vCPUs, summing to 2.5 min.", "Our DFT code, r²SCAN single point, 4 runs: from 23 s (5 atoms, 2,380 k-points) to 2.1 min (5 atoms, 2,600 k-points) on 4 vCPUs (AMD EPYC), summing to 3.5 min.", "Together these used 2.8 vCPU-hours.", "These runs were for 4 cuts of its faces together."]}}